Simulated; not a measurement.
{"step": "SiHCl3* → SiCl3* + H*", "covered_by": "Cl*, 14 in the cell, or 9.1 a nm²", "face": "NbSi₂(10-12)", "about": "Part of a network of reactions for the thermal atomic layer deposition of NbSi2 on itself. The slab was cut from the crystal at rev-vdW-DF2's lattice (a = 4.810, c = 6.607 Å), and is 7.6 Å thick, with its lowest 52% of atoms held and Si outermost. In rev-vdW-DF2 it had the lowest surface energy, by only 1 to 3%, of 24 endings of 6 low-index faces that aren't polar, each in its smallest cell, at chemical potentials midway between those of the film's equilibria with its two neighbouring solids. In rev-vdW-DF2's tests of this slab with Cl, CO and an adatom, a finer k-mesh than the energies' moved an energy of adsorption by up to 0.006 eV (0.5%), a wider cell (where the site was the same) by 0.01 eV (1.0%), and more held layers by 0.03 eV (2.5%), where the percentages are of those energies' mean size.", "method": "Plane-wave PAW DFT in our DFT code. rev-vdW-DF2 made the structures and vibrations, from starts that learned potentials proposed, and r²SCAN+rVV10, optB88-vdW and RPBE are single points on those structures. optB88-vdW is close kin to rev-vdW-DF2, so their agreement shows little. RPBE has no dispersion, so it binds large fragments too weakly, to the slab and to each other. A star marks what is adsorbed. Energies are electronic, with no zero-point energy unless they say so. PET-MAD ran with D3 dispersion. The slab is Nb27Si60, with its lowest 45 atoms held, in a cell of 1.53 nm² by 25 Å, with a dipole correction. Its k-mesh is 2×2 shifted for structures and 3×3 shifted for energies, which are extrapolated from a Gaussian smearing of 0.2 eV. Each energy had a search for lower electronic states. rev-vdW-DF2's also tested for a magnet, and the other methods have spin only where it found one. In a bond or a structure the slab's atoms are marked (s) and the layer's (l), and z is from the slab's highest atom under the layer alone. Atoms count as bonded within 1.22 times the sum of their covalent radii plus 0.1 Å, and hollows of different stacking aren't told apart. Wavenumbers are with the slab held still, so by the reduced mass the stretch of a bond to one of its atoms is too low, by up to about half where that atom is much the lighter. The layer is held still too, so the stretch of a heavy atom's bond to one of its light atoms can be several times too low. The layer's copies are spectators, and whatever the equation names is added to them. Every structure has that same count, which stay whole on the slab but are arranged anew, and its energy is taken against the layer alone, as its own search arranged it, which needn't be the lowest way. What is added can squeeze the spectators into the rest of a small cell, which can cost more than on a wide face at this coverage. Only a metal atom that is added, bare or in a complex, may bond to spectators, and not if one of its ligands is their like. Any other bond to one counts as another species, and so as another step. Whether such a layer would form, or last at a process's temperature, isn't tested here. Each reactant and product is at its lowest found, in a cell of its own with the whole layer. But SiHCl3* was sought by landing the free molecule, so a lower form may lie behind a barrier. A path may pass through such a form, and the values still count from the given one.", "the_layer_alone_in_rev-vdW-DF2": {"copies_by_their_bonds": {"Cl to 1 Nb and 1 Si": 9, "Cl to 1 Si": 4, "Cl to 2 Nb": 1}, "it_rebuilds_the_face": "It moves atoms of the slab by up to about 1.6 Å."}, "search": "The learned potential PET-MAD began 18 scans and 40 guesses with the bonds half made, tried tops in 96 further arrangements of the spectators, and refined the lowest. DFT tried 2 of its lowest paths, and a lower one may exist. Moves between sites, of the spectators too, are taken to be faster than the step.", "known_errors": ["Against 15 barriers of small molecules on Ru, Rh, Ir and NiAl, derived from measurements (three are those of functionals that match molecular beams, one of them RPBE), the mean absolute error was 0.41 eV (46% of the mean size) in rev-vdW-DF2, 0.50 (55%) in r²SCAN+rVV10, 0.35 (39%) in optB88-vdW and 0.16 (18%) in RPBE. On average rev-vdW-DF2 put the 7 from the gas 0.56 eV (77%) too low, the 5 splittings on the surface 0.29 eV (31%) too low and the 3 recombinations 0.28 eV (22%) too high. In rev-vdW-DF2, 29 differences between them of over 0.2 eV (0.87 on average) were 58% off, and 86% had the right sign. So rev-vdW-DF2 missed our pass mark (0.2 eV and 25%, with differences under 50% off and 85% right in sign). RPBE met it. Trends between faces are barely tested. No measured case had a halogen, a precursor or a large ligand, or was on Mo or a silicide.", "That check is of clean faces. Among spectators only two values were checked, water's binding among O on Ru and CO's barrier to burning among O on Rh (with 0.44 of a layer, against the measured 0.5), and the mean absolute error was 0.18 eV (20% of the mean size) in rev-vdW-DF2, 0.33 (37%) in r²SCAN+rVV10, 0.18 (21%) in optB88-vdW and 0.27 (30%) in RPBE. These are too few for a pass.", "A lower arrangement may exist. A fragment that is no step's reactant has seldom had such a start.", "Of 161 random states and tops on covered faces, a search twice as long from another seed found one lower by over 0.1 eV for 29 (18%), by 1.12 eV at most, and only a higher one for 25. It found one for 1 of the 2 that had none.", "In 14 random cases with no spin in the narrower cells, VASP's r²SCAN+rVV10 gave the saddles' heights over their two ends within 0.008 eV of this program's on average (1.0% of their mean size), and 0.04 eV at worst."], "outcome": "The top is a saddle that was converged on DFT's forces, with a negative curvature along its mode. DFT relaxations from its two sides gave the structures before and after it. Those could stop at 0.05 eV/Å, so either may be a shelf and no true minimum.", "top_above_the_reactants_eV": {"covered": {"r²SCAN+rVV10": 1.89, "optB88-vdW": 1.91, "RPBE": 2.83}, "clean": {"rev-vdW-DF2": 0.14, "r²SCAN+rVV10": 0.14, "optB88-vdW": 0.21, "RPBE": 0.43}}, "top_above_the_free_molecule_eV": {"covered": {"r²SCAN+rVV10": 1.51, "optB88-vdW": 1.42, "RPBE": 3.09, "signs": "agree"}, "clean": {"rev-vdW-DF2": -0.26, "r²SCAN+rVV10": -0.26, "optB88-vdW": -0.3, "RPBE": 0.64}}, "rise_of_the_top_from_the_clean_face_eV": {"r²SCAN+rVV10": 1.77, "optB88-vdW": 1.71, "RPBE": 2.45, "signs": "agree"}, "rates": {"about": "By transition-state theory, at kT/h over the highest in free energy of the top and the two sides, with no tunnelling, diffusion or count of equivalent paths. Where two fragments meet, a constant is per site, and is to be multiplied by both coverages. The adsorbate's atoms vibrate harmonically on a rigid slab, with imaginary modes and those under 50 cm⁻¹ raised to that, which understates the entropy of what is loosely bound. They leave out the layer's own vibrations and the entropy of its arrangements. The products apart have no energy here, so no rise to them is counted.", "°C": [200, 300, 400], "forward": {"rev-vdW-DF2_zero_point_change_to_the_top_eV": -0.09, "rev-vdW-DF2_prefactor_over_the_top_at_300_°C_per_s": "1.5e+12", "log10_rate_constant_per_s": {"rev-vdW-DF2": [-5.5, -2.4, -0.2], "r²SCAN+rVV10": [-7.0, -3.6, -1.2], "optB88-vdW": [-7.2, -3.8, -1.4], "RPBE": [-17.1, -11.9, -8.3], "range": [11.6, 9.5, 8.1], "range_without_RPBE": [1.7, 1.4, 1.2]}}, "from_the_gas": {"about": "Of an ideal gas that is trapped at every collision, and then either leaves or takes this step, on 15 sites a nm². It assumes a free way to where the path begins, which may be a ready hole in the layer, so the real chance may be orders of magnitude lower.", "collisions_per_site_and_s_at_10_Pa": [6900.0, 6300.0, 5800.0], "log10_chance_per_collision_if_the_way_in_is_free": {"rev-vdW-DF2": [-18.4, -15.7, -13.8], "r²SCAN+rVV10": [-19.7, -16.8, -14.7], "optB88-vdW": [-18.7, -15.9, -14.0], "RPBE": [-36.5, -30.7, -26.5], "range": [18.1, 15.0, 12.7], "range_without_RPBE": [1.3, 1.1, 0.9]}}}, "in_rev-vdW-DF2": {"apart": {"SiHCl3*": "it lies clear of the slab", "H*": "H to 1 Nb and 1 Si"}, "along_the_path": {"before": {"eV_against_the_top_on_the_structures_mesh": -1.27, "parting_Si2–H3_Å": 1.49, "bonded": "no bond to the slab"}, "top": {"eV_against_the_top_on_the_structures_mesh": 0.0, "parting_Si2–H3_Å": 2.0, "bonded": "H to 1 Si"}, "after": {"eV_against_the_top_on_the_structures_mesh": -0.68, "parting_Si2–H3_Å": 2.75, "bonded": "Si to 1 Si; H to 1 Nb and 1 Si"}}, "at_the_top": {"bonds_to_the_slab_Å": {"H3–Si(s)": [1.61]}, "own_bonds_Å": {"Cl1–Si2": 2.06, "Si2–Cl4": 2.06, "Si2–Cl5": 2.06}, "bader_charge_e": -0.43, "bader_charges_e": {"Cl1": -0.69, "Si2": 2.17, "H3": -0.51, "Cl4": -0.7, "Cl5": -0.71}, "work_function_eV": {"the_layer_alone": 5.21, "with_it": 5.33}, "wavenumbers_cm-1": "861i 25 48 75 78 96 109 170 180 242 446 535 540 750 1526", "to_the_nearest_spectators_Å": ["H3–Cl(l) 2.43", "Cl1–Cl(l) 3.16", "Cl4–Cl(l) 3.22"], "structure_Å": "Cl1 0.00 0.00 3.29; Si2 -0.17 -1.82 2.32; H3 -0.49 -2.49 0.47; Cl4 -1.69 -2.80 3.31; Cl5 1.54 -2.88 2.75; Si(s) -0.34 -1.32 -0.64; Cl(l) -0.39 -4.91 0.68; Cl(l) 0.41 1.26 0.42; Cl(l) -2.95 -2.37 0.38"}}, "notes": ["On the clean face, the saddle's mode hardly changes the reacting Si–H distance, so it's mainly another motion, such as a turn, a slide or an approach to the slab.", "In RPBE the reactant lies above the free molecule at this structure, so barriers and rates from that state mean little there."], "doubts": ["Some of these results are doubtful; see the notes after them."], "notes_on_the_results": {"doubts": ["SiHCl3*, with the layer, moves an atom of the slab by about 1.62 Å, so it doesn't simply lie on the face as that was cut.", "In rev-vdW-DF2 1 of 4 starts of SiHCl3* didn't stay as they were. The lowest of those moved an atom of the surface by 2.3 Å, 0.38 eV below the given state, which may be short-lived.", "In rev-vdW-DF2 3 of 5 starts of SiHCl3* on the clean face didn't stay as they were. The lowest of those became SiCl3* + H*, 0.62 eV below the given state, which may be short-lived.", "H*, with the layer, moves an atom of the slab by about 1.73 Å, so it doesn't simply lie on the face as that was cut.", "The top, with the layer, moves an atom of the slab by about 1.61 Å, so it doesn't simply lie on the face as that was cut."]}, "run_times": ["a search for a fragment's layers with the learned potential PET-MAD (107 atoms): 3,596 s on 16 vCPUs (AMD EPYC).", "anneals by molecular dynamics, and relaxations with a learned potential, and not DFT (101 atoms): 86 s on one shared H100.", "relaxations with a learned potential, and not DFT (101 atoms): 1 s on one shared H100.", "rev-vdW-DF2 relaxation of a slab in our DFT code, 5 runs (101 atoms): 80 to 106 s each on 16 vCPUs (AMD EPYC).", "rev-vdW-DF2 single point on a slab in our DFT code, with a search for lower electronic states, 4 runs (101 to 106 atoms): 35 to 250 s each on 16 vCPUs (AMD EPYC, Intel Xeon).", "a search for a fragment's poses with the learned potential PET-MAD (92 atoms): 611 s on 16 vCPUs (AMD EPYC).", "a search for a step's saddles with the learned potential PET-MAD, 2 runs (92 to 106 atoms): 1,451 to 2,505 s each on 16 vCPUs (AMD EPYC, Intel Xeon).", "a search for a fragment's poses among spectators with the learned potential PET-MAD (106 atoms): 738 s on 16 vCPUs (Intel Xeon).", "rev-vdW-DF2 search for a saddle and its ends in our DFT code, with the learned potential PET-MAD choosing the steps (106 atoms): 830 s on 16 vCPUs (AMD EPYC).", "r²SCAN+rVV10 single point on a slab in our DFT code, with a search for lower electronic states, 2 runs (101 to 106 atoms): 209 to 215 s each on 16 vCPUs (Intel Xeon).", "optB88-vdW single point on a slab in our DFT code, with a search for lower electronic states, 2 runs (101 to 106 atoms): 52 to 75 s each on 16 vCPUs (AMD EPYC, Intel Xeon).", "RPBE single point on a slab in our DFT code, with a search for lower electronic states, 2 runs (101 to 106 atoms): 27 to 73 s each on 16 vCPUs (AMD EPYC, Intel Xeon).", "rev-vdW-DF2 force constants of an adsorbate by finite differences in our DFT code (106 atoms): 1,296 s on 16 vCPUs (Intel Xeon)."]}